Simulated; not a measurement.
{"formula": "CsSbSe2", "space_group": "P2_1/c", "property": "relaxed structure and formation energy", "method": {"name": "r²SCAN+rVV10", "program": "dft", "known_error": "On compounds with a large volume per atom in our tests, it missed measured formation enthalpies by 0.06 eV per atom and volumes by 1.7% on average. Its competing phases and elements may have used any of our builds. Put on one zero, their energies agreed within 0.13 meV per atom in nine of ten, but about one magnetic run in fifty ended in another state."}, "notes": ["The values with spin–orbit coupling rest on a further run, with no atom moved. All the others leave it out.", "The hull is built from a list of measured and predicted phases of these elements, in the same method. Most of those were relaxed by a learned potential and then loosely by DFT, which in a few left the potential's cell as it was.", "A label such as Se1 counts that element's sites, in the structure's order.", "The formation energy is relative to bcc Cs, rhombohedral Sb and trigonal Se.", "The relaxed crystal is itself among the listed phases, one from the Materials Project.", "The gap in r²SCAN+rVV10 is typically 20 to 30% too narrow, by our tests."], "values": {"formation_energy_eV_per_atom": -0.848, "energy_above_hull_meV_per_atom": 0, "cohesive_energy_eV_per_atom": 3.09, "band_gap_eV": 1.54, "gap_is_direct": false, "least_direct_gap_eV": 1.79, "density_g_per_cm3": 4.87, "volume_Å3_per_atom": 35.17, "magnetic_order": "none", "formation_energy_with_spin_orbit_eV_per_atom": -0.844, "band_gap_with_spin_orbit_eV": 1.51, "least_direct_gap_with_spin_orbit_eV": 1.77, "dimensions_of_bonding": 3, "is_polar": false, "nearest_neighbours_Å": {"Sb–Se": 2.55, "Cs–Se": 3.64}, "neighbours": {"Cs": "9 Se at 3.64 to 4.27 Å and 1 Sb at 3.82 Å", "Sb": "4 Se at 2.55 to 3.02 Å [SbSe₄, with angles of 87 to 177°]", "Se1": "2 Sb at 2.58 and 2.81 Å (99° apart) and 4 Cs at 3.64 to 3.73 Å", "Se2": "2 Sb at 2.55 and 3.02 Å (93° apart) and 5 Cs at 3.73 to 4.27 Å"}, "lowest_mixture_of_other_formulas": [{"formula": "Cs3Sb5Se9", "space_group": "C2/m", "share_of_atoms": 0.708, "formation_energy_eV_per_atom": -0.692, "structure_is_from": "the Materials Project"}, {"formula": "Cs3SbSe3", "space_group": "P2_13", "share_of_atoms": 0.292, "formation_energy_eV_per_atom": -1.161, "structure_is_from": "the Materials Project"}], "energy_above_that_mixture_meV_per_atom": -19}, "measured": ["Measured at an unlisted temperature: a = 15.470 Å, b = 10.161 Å, c = 7.422 Å and β = 77.93° (Doklady Akademii Nauk SSSR 252, 872, 1980; COD 1540205). The relaxed volume is 1.4% smaller. The relaxed crystal is more symmetric than the measured one: its cell's shape differs by strains of up to 2.0%, and its atoms are displaced by up to 0.19 Å. The measured crystal has twice as many atoms in its primitive cell.", "Measured: density 4.92 g/cm³ (direct density measurement).", "Measured: volume 35.65 Å³/atom (diffraction)."], "structure": {"cell": {"a": 7.569, "b": 10.193, "c": 7.477, "beta": 102.74}, "sites": [["Cs", "4e", 0.1655, 0.5614, 0.2881], ["Sb", "4e", 0.4096, 0.1692, 0.369], ["Se", "4e", 0.1725, 0.2477, 0.5453], ["Se", "4e", 0.3233, 0.5699, 0.7964]], "relaxed_in": "r²SCAN+rVV10", "before_relaxation": {"source": "a measured one from the Crystallography Open Database", "space_group": "P2_1/c", "cell": {"a": 15.47, "b": 10.161, "c": 7.422, "beta": 102.07}, "sites": [["Cs", "4e", 0.1638, 0.061, 0.2057], ["Cs", "4e", 0.3268, 0.5705, 0.2808], ["Sb", "4e", 0.0443, 0.6689, 0.1373], ["Sb", "4e", 0.4498, 0.1643, 0.3532], ["Se", "4e", 0.0854, 0.0627, 0.7108], ["Se", "4e", 0.1523, 0.7426, 0.9416], ["Se", "4e", 0.3315, 0.2482, 0.0303], ["Se", "4e", 0.4061, 0.5771, 0.8084]]}}, "notes_on_the_results": {"notes": ["DFT reaches this structure both by itself and after a learned potential has taken the relaxation's first steps. No distortion of lower symmetry was looked for, except any that an order of spins or orbitals brings, so the crystal may be unstable against one.", "The crystal's relaxation began in space group P2_1/c with 32 atoms in the primitive cell, and ended within 0.03 Å of a smaller cell in that group.", "Through its 4 Se, Sb shares an edge with 1 Sb, and corners with 2 Sb (Sb–Se–Sb 99°). That count leaves out Cs.", "Learned potentials relaxed some other structures of this formula and put them higher, and DFT didn't calculate them. The nearest is in space group R-3m, and is estimated to lie about 60 meV per atom higher.", "No moments survive from a start with parallel spins.", "The band gap is indirect, from a point near k = (0.01, 0, 0.37) to the zone-boundary point k = (0.5, 0, 0). The least direct gap lies at the zone-boundary point k = (0.5, 0, 0). Here k is in the reciprocal axes of the conventional cell."]}, "run_times": {"relaxation_and_ground_state": ["The learned potential PET-MAD, first guess at the structure, which DFT may not use (32 atoms): 12 s on 4 vCPUs (AMD EPYC).", "r²SCAN+rVV10 single point, 2 runs (32 atoms, 12 k-points, spin-polarised): 20 to 22 s each on 16 vCPUs.", "r²SCAN+rVV10 single point, 2 runs (16 atoms): 8 s (12 k-points) and 15 s (16 k-points, spin-polarised) on 4 vCPUs (AMD EPYC).", "r²SCAN+rVV10 relaxation, 6 runs: from 9 s (16 atoms, 72 k-points, 2 steps) to 50 s (32 atoms, 12 k-points, 10 steps) on 16 vCPUs, summing to 2.6 min.", "r²SCAN+rVV10 single point with band energies, 2 runs (16 atoms, 16 k-points): 8 s (bands at 28 k-points) and 13 s (bands at 71 k-points) on 16 vCPUs (AMD EPYC).", "r²SCAN+rVV10+SOC single point with band energies (16 atoms, 12 k-points, bands at 15 k-points): 20 s on 16 vCPUs (AMD EPYC).", "Together these used 67 vCPU-minutes."]}}